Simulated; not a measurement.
{"formula": "Be3(AsO4)2", "space_group": "C2/c", "property": "refractive index and optical absorption", "method": {"name": "r²SCAN by independent particles, moved to HSE06's gap, without excitons, local fields, phonons or spin–orbit coupling", "program": "dft", "known_error": "In our tests on 54 crystals with direct gaps over 1.2 eV, it missed the refractive index measured below the gap by 3% on average, while Abbe numbers were about a quarter too high, and absorption near the edge was often only half the measured."}, "notes": ["The onsets share the error of HSE06's gap. In our tests on 19 crystals other than halides to which it gave over 6 eV, HSE06 missed the measured gap, mostly an edge of absorption, by 0.65 eV on average, and was usually too narrow.", "The remaining notes are on the crystal's structure and ground state.", "The gap in r²SCAN is typically 20 to 30% too narrow, by our tests."], "values": {"refractive_index_at_long_wavelengths": 1.68, "electronic_permittivity": 2.83, "refractive_index_at_589_nm": 1.7, "refractive_index_at_589_nm_by_polarisation": {"nearly perpendicular to the bc plane": 1.68, "along b": 1.69, "at 5° from c": 1.72}, "birefringence_at_long_wavelengths": 0.036, "birefringence_at_589_nm": 0.037, "abbe_number": 66, "onset_of_direct_absorption_at_1_per_μm_eV": 6.68, "onset_above_band_gap_eV": 0.25, "onset_of_direct_absorption_at_10_per_μm_eV": 7.29, "direct_absorption_at_589_nm_per_μm": 0, "efficiency_of_an_ideal_solar_cell_0.5_μm_thick_by_direct_absorption_percent": 0.0}, "structure": {"cell": {"a": 7.878, "b": 5.254, "c": 13.744, "beta": 104.48}, "sites": [["Be", "4e", 0, 0.071, 0.25], ["Be", "8f", 0.0367, 0.3305, 0.0614], ["As", "8f", 0.2122, 0.1387, 0.63], ["O", "8f", 0.0728, 0.2652, 0.3509], ["O", "8f", 0.0942, 0.3696, 0.5553], ["O", "8f", 0.1599, 0.1055, 0.7392], ["O", "8f", 0.1806, 0.1253, 0.0629]], "relaxed_in": "r²SCAN", "starting_structure": "a guess, made by putting other elements into another crystal's structure, and relaxing or resizing it with learned potentials"}, "ground_state": {"method": "r²SCAN", "program": "dft", "energy_above_hull_meV_per_atom": 0, "magnetic_order": "none"}, "notes_on_the_results": {"notes": ["Every transition is moved up by 1.31 eV, which makes the least direct gap 6.54 eV, as in HSE06. The band gap in HSE06 is 6.43 eV, and without phonons nothing is absorbed between the two.", "The transition across r²SCAN's least direct gap, at Γ, is forbidden or nearly so: its Kane energy 2|p|²/m is under 0.01 eV. The first transition at that point whose mean Kane energy is 1 eV or more lies 0.17 eV higher.", "Some polarisation reaches 1 per μm at 6.60 eV, and at 6.83 eV all of them do, a spread of 0.22 eV. The first polarisation lies along b and the last nearly perpendicular to the bc plane, 90° apart.", "Up to 14 eV, the mean ε₂, smoothed by 0.1 eV, has peaks of 1.9 at 8.7 eV and 3.7 at 11.3 eV."]}, "run_times": {"this_property": ["HSE06 single point with band energies (26 atoms, 30 k-points, bands at 4 k-points): 21 s on 16 vCPUs (AMD EPYC).", "r²SCAN single point with independent-particle optics (26 atoms, 64 k-points, 16-point k-mesh for the optics, 150 bands, k·p interpolation between the k-points): 73 s on 4 vCPUs (Intel Xeon).", "r²SCAN single point with independent-particle optics (26 atoms, 64 k-points, 1 k-point for the optics, 44 empty bands): 21 s on 4 vCPUs (AMD EPYC).", "Together these used 12 vCPU-minutes."]}}